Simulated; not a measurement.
{"series": "SiBr(CH3)3* → Si(CH3)3* + Br*, on the clean faces of conductors", "what_changes": "the face", "about": "These values are gathered from the members' own records, and the series may have further members that aren't given here. A pair of members is compared in the methods that have both. The methods disagree on it if two put it in opposite orders, each by more than any stated margin, and it's otherwise too close to tell if one is within that margin. Signs are counted likewise. A percentage is null where the mean size is within the margin. Agreement between methods doesn't show that they're right.", "quantities": [{"quantity": "the reaction's energy, in eV", "methods_and_checks": ["Plane-wave PAW DFT. rev-vdW-DF2 made the structures and vibrations, from starts that learned potentials proposed, and r²SCAN+rVV10, optB88-vdW and RPBE are single points on those structures. optB88-vdW is close kin to rev-vdW-DF2, so their agreement shows little, and RPBE has no dispersion, so it binds large fragments too weakly. A star marks what is adsorbed. Each fragment is alone in its cell on a clean face, where a film that grows is crowded and rough. Energies are electronic, with no zero-point energy unless they say so. Against 9 binding energies of H, O and small molecules on Ru, Rh and Ir, derived from measurements, the mean absolute error was 0.33 eV (29% of the mean size) in rev-vdW-DF2, 0.49 (43%) in r²SCAN+rVV10, 0.33 (29%) in optB88-vdW and 0.29 (25%) in RPBE. In rev-vdW-DF2, all of them were too strong. RPBE's error is mostly that of NH₃ and two alkanes, which it binds too weakly or not at all. In rev-vdW-DF2, 7 differences between them of over 0.2 eV (0.61 on average) were 25% off, and 100% had the right sign. So rev-vdW-DF2 missed our pass mark (0.2 eV and 25%, with differences under 50% off and 85% right in sign). Trends between faces are barely tested. No measured case had a halogen, a precursor or a large ligand, or was on Mo or a compound."], "members": [{"member": "Mo(110)", "note": "SiBr(CH3)3* is taken as it lands from the gas, with no full bond from its Si to the slab. A form with one may be much lower, and may be the one in which it lands on another face.", "rev-vdW-DF2": -1.74, "r²SCAN+rVV10": -1.93, "optB88-vdW": -1.6, "RPBE": -1.23}, {"member": "W(110)", "note": "SiBr(CH3)3* is taken as it lands from the gas, with no full bond from its Si to the slab. A form with one may be much lower, and may be the one in which it lands on another face.", "rev-vdW-DF2": -1.67, "r²SCAN+rVV10": -1.99, "optB88-vdW": -1.45, "RPBE": -1.07}], "agreement": {"margin": 0.05, "all methods but RPBE": {"on_each_member's_sign": {"agree": 2, "disagree": 0}, "on_each_pair's_order": {"agree": 0, "disagree": 1}}, "all methods": {"on_each_member's_sign": {"agree": 2, "disagree": 0}, "on_each_pair's_order": {"agree": 0, "disagree": 1}}, "r²SCAN+rVV10 against rev-vdW-DF2": {"on_each_member's_sign": {"agree": 2, "disagree": 0}, "on_each_pair's_order": {"agree": 0, "disagree": 1}, "mean_difference": -0.255, "mean_absolute_difference_as_percent_of_the_mean_size": 15.0, "mean_absolute_difference_in_changes_between_members_as_percent_of_their_mean_size": 185.7}, "optB88-vdW against rev-vdW-DF2": {"on_each_member's_sign": {"agree": 2, "disagree": 0}, "on_each_pair's_order": {"agree": 1, "disagree": 0}, "mean_difference": 0.18, "mean_absolute_difference_as_percent_of_the_mean_size": 10.6, "mean_absolute_difference_in_changes_between_members_as_percent_of_their_mean_size": 114.3}, "RPBE against rev-vdW-DF2": {"on_each_member's_sign": {"agree": 2, "disagree": 0}, "on_each_pair's_order": {"agree": 1, "disagree": 0}, "mean_difference": 0.555, "mean_absolute_difference_as_percent_of_the_mean_size": 32.6, "mean_absolute_difference_in_changes_between_members_as_percent_of_their_mean_size": 128.6}}}, {"quantity": "the barrier, as the rise from the reactants to the highest of them, the top and the products, in eV", "methods_and_checks": ["Plane-wave PAW DFT. rev-vdW-DF2 made the structures and vibrations, from starts that learned potentials proposed, and r²SCAN+rVV10, optB88-vdW and RPBE are single points on those structures. optB88-vdW is close kin to rev-vdW-DF2, so their agreement shows little, and RPBE has no dispersion, so it binds large fragments too weakly. A star marks what is adsorbed. Each fragment is alone in its cell on a clean face, where a film that grows is crowded and rough. Energies are electronic, with no zero-point energy unless they say so. Against 15 barriers of small molecules on Ru, Rh, Ir and NiAl, derived from measurements (three are those of functionals that match molecular beams, one of them RPBE), the mean absolute error was 0.41 eV (46% of the mean size) in rev-vdW-DF2, 0.50 (55%) in r²SCAN+rVV10, 0.35 (39%) in optB88-vdW and 0.16 (18%) in RPBE. On average rev-vdW-DF2 put the 7 from the gas 0.56 eV (77%) too low, the 5 splittings on the surface 0.29 eV (31%) too low and the 3 recombinations 0.28 eV (22%) too high. In rev-vdW-DF2, 29 differences between them of over 0.2 eV (0.87 on average) were 58% off, and 86% had the right sign. So rev-vdW-DF2 missed our pass mark (0.2 eV and 25%, with differences under 50% off and 85% right in sign). RPBE met it. Trends between faces are barely tested. No measured case had a halogen, a precursor or a large ligand, or was on Mo or a silicide."], "members": [{"member": "Mo(110)", "note": "SiBr(CH3)3* is taken as it lands from the gas, with no full bond from its Si to the slab. A form with one may be much lower, and may be the one in which it lands on another face.", "rev-vdW-DF2": 0.26, "r²SCAN+rVV10": 0.27, "optB88-vdW": 0.29, "RPBE": 0.42}, {"member": "W(110)", "note": "SiBr(CH3)3* is taken as it lands from the gas, with no full bond from its Si to the slab. A form with one may be much lower, and may be the one in which it lands on another face.", "rev-vdW-DF2": 0.3, "r²SCAN+rVV10": 0.27, "optB88-vdW": 0.38, "RPBE": 0.57}], "agreement": {"margin": 0.05, "all methods but RPBE": {"on_each_member's_sign": {"agree": 2, "disagree": 0}, "on_each_pair's_order": {"agree": 0, "disagree": 0, "too_close_to_tell": 1}}, "all methods": {"on_each_member's_sign": {"agree": 2, "disagree": 0}, "on_each_pair's_order": {"agree": 0, "disagree": 0, "too_close_to_tell": 1}}, "r²SCAN+rVV10 against rev-vdW-DF2": {"on_each_member's_sign": {"agree": 2, "disagree": 0}, "on_each_pair's_order": {"agree": 0, "disagree": 0, "too_close_to_tell": 1}, "mean_difference": -0.01, "mean_absolute_difference_as_percent_of_the_mean_size": 7.1, "mean_absolute_difference_in_changes_between_members_as_percent_of_their_mean_size": null}, "optB88-vdW against rev-vdW-DF2": {"on_each_member's_sign": {"agree": 2, "disagree": 0}, "on_each_pair's_order": {"agree": 0, "disagree": 0, "too_close_to_tell": 1}, "mean_difference": 0.055, "mean_absolute_difference_as_percent_of_the_mean_size": 19.6, "mean_absolute_difference_in_changes_between_members_as_percent_of_their_mean_size": null}, "RPBE against rev-vdW-DF2": {"on_each_member's_sign": {"agree": 2, "disagree": 0}, "on_each_pair's_order": {"agree": 0, "disagree": 0, "too_close_to_tell": 1}, "mean_difference": 0.215, "mean_absolute_difference_as_percent_of_the_mean_size": 76.8, "mean_absolute_difference_in_changes_between_members_as_percent_of_their_mean_size": null}}}]}